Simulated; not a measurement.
{"formula": "Sr2TeSe", "space_group": "R-3m", "property": "electric field gradients and quadrupole couplings", "method": {"name": "r²SCAN+rVV10", "program": "dft", "known_error": "In our tests on 74 crystals, 83 quadrupole couplings of various elements lay typically 10% from the measured ones, and within 25% four times in five, though small ones can be far off."}, "notes": ["The gradients are for atoms at rest. Vzz is the tensor's principal value of largest size. A coupling is the size of eQVzz/h, for the isotope's tabulated quadrupole moment Q (Stone, IAEA, INDC(NDS)-0833, 2021).", "Spin–orbit coupling is left out, which can move the gradients at and beside Te. In our tests it moved some heavy elements' by next to nothing, and Bi's in Bi₂Se₃ by over half.", "The remaining notes are on the crystal's structure and ground state.", "The gap in r²SCAN+rVV10 is typically 20 to 30% too narrow, by our tests.", "With spin–orbit coupling a gap in r²SCAN+rVV10 is usually too narrow, so it needn't be nearer the real one than the gap without."], "structure": {"cell": {"a": 4.557, "c": 22.413}, "sites": [["Sr", "6c", 0, 0, 0.2449], ["Te", "3a", 0, 0, 0], ["Se", "3b", 0, 0, 0.5]], "relaxed_in": "r²SCAN+rVV10", "starting_structure": "a calculated one from the Alexandria database"}, "values": {"sites": {"Sr": {"Vzz_1e21_V_per_m2": 0.131, "asymmetry": 0.0, "Vzz_axis": "along c", "isotope": "87Sr", "quadrupole_coupling_size_MHz": 0.968, "highest_NQR_line_MHz": 0.161}, "Te": {"Vzz_1e21_V_per_m2": 3.9, "asymmetry": 0.0}, "Se": {"Vzz_1e21_V_per_m2": -2.09, "asymmetry": 0.0}}}, "ground_state": {"method": "r²SCAN+rVV10", "program": "dft", "energy_above_hull_meV_per_atom": 17, "magnetic_order": "none"}, "run_times": {"this_property": ["r²SCAN+rVV10 single point with electric field gradients (4 atoms, 256 k-points): 10 s on 4 vCPUs (AMD EPYC)."]}}